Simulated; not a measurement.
{"material": "amorphous Hf₅₆La₃₇Si₇ oxide", "family": "amorphous high-κ oxides", "design": {"base": "Hf", "second": "La", "second_percent": 37, "third": "Si", "third_percent": 7, "fourth": null, "fourth_percent": 0, "nitrogen": 0}, "nominal_atomic_percent": {"Hf": 19.89, "La": 13.14, "O": 64.48, "Si": 2.49}, "method": "One cell of this glass, which learned potentials quenched from the melt and DFT then relaxed. One cell's values scatter about the glass's. Springs kept the hot anions from pairing. So fast a quench leaves more disorder than a real glass has, and the composition may really crystallise or unmix. VASP then calculated the cells in r²SCAN+rVV10 at one k-point, without spin. A cell counts as relaxed if no force is over 0.15 eV/Å. A learned potential proposes how the ions follow a strain or a field, and directions in which it slides are pinned. That can leave one cell's modulus a fifth too high. The moduli are Voigt's averages, an upper bound. Neighbours are counted within 1.32 times the cation's usual distance to its three nearest anions, and their means are over the cations. The mean bond length averages each kind of bond's median. The formation energy is from the elements' crystals and molecules, whose runs had their own cutoff and k-meshes, with no correction. The electrons' responses are plain r²SCAN's. The spectrum is of independent electrons on a finer mesh, with the empty bands raised by HSE06's shift. Tauc's line is fitted where α is 30,000 to 200,000 per cm, and no gap is given where it ends well below the cells' lowest transitions. The index is at 633 nm, from ε∞ in a finite field, with that spectrum's dispersion.", "check_against_measurements": {"summary": "Against measurements on dense films and bulk glasses of oxides and oxynitrides, this method's mean error, and its root-mean-square error in a change, were: density 1% low and 5% (45 cases); Young's modulus 18% low and 21% (29 cases); index 1% high and 3% (34 cases); dielectric constant κ 3% low and 37% (76 cases); Tauc gap 13% low and 23% (31 cases, and 1 with no value). Over amorphous materials of all sorts, they were 1% high and 2% for 50 bond lengths, and 1% high and 13% for 53 coordination numbers. No formation energy or thermal conductivity was compared.", "properties": {"density": {"bar": "met", "least_change_taken_as_resolved": "12%"}, "Young's modulus": {"bar": "missed, with an error in a change of 21% (23% among films), against a bar of 11% and 64% for predicting no change", "least_change_taken_as_resolved": "26%"}, "refractive index": {"bar": "missed, with an error in a change of 4.1% among films, against a bar of 3.5% and 19% for predicting no change", "least_change_taken_as_resolved": "7%"}, "dielectric constant κ": {"bar": "missed, with an error in a change of 37% (45% among films), against a bar of 15% and 90% for predicting no change", "least_change_taken_as_resolved": "57%"}, "Tauc gap": {"bar": "missed, with an error in a change of 23%, against a bar of 9% and 39% for predicting no change", "least_change_taken_as_resolved": "26%"}, "mean bond length": {"bar": "missed, with an error in a change of 2.7% among films, against a bar of 2% and 22% for predicting no change", "least_change_taken_as_resolved": "4%"}, "mean coordination number": {"bar": "missed, with an error in a change of 13% (15% among films), against a bar of 10% and 69% for predicting no change", "least_change_taken_as_resolved": "17%"}}}, "known_limit": "In the comparison with measurements, five of nine films with much La or Zr had a calculated κ of 1.6 to 1.8 times the measured one, though two of LaLuO₃ had a third too little. So a rise in κ that comes from adding either may not be real.", "atoms_in_the_cell": {"Hf": 20, "La": 12, "O": 64, "Si": 3}, "density_g_per_cm3": 7.722, "youngs_modulus_gpa": 113.975, "mean_coordination": 6.257, "mean_bond_length_angstrom": 2.226, "formation_energy_ev_per_atom": -3.692, "static_dielectric_constant": 19.478, "refractive_index": 2.033, "tauc_gap_ev": 5.553, "bulk_modulus_gpa": 94.753, "shear_modulus_gpa": 43.853, "electronic_dielectric_constant": 4.017, "hse06_gap_between_levels_at_gamma_ev": 5.296, "failures": [], "structure_from_the_learned_potential": {"cubic_cell_side_angstrom": 11.118, "positions_angstrom": {"Hf": [[0.697, 9.162, 9.832], [6.256, 9.922, 1.016], [4.613, 4.82, 2.098], [4.912, 8.039, 7.818], [1.431, 2.186, 1.782], [5.954, 9.361, 4.439], [10.381, 5.696, 10.935], [2.429, 10.006, 6.204], [0.104, 4.293, 8.148], [5.044, 2.348, 11.092], [4.018, 6.387, 5.252], [7.643, 3.485, 1.533], [10.4, 10.488, 7.428], [0.36, 0.023, 3.948], [6.372, 3.761, 5.145], [2.688, 5.918, 10.839], [8.941, 8.376, 10.742], [8.262, 0.608, 3.721], [1.301, 5.129, 2.992], [6.371, 6.391, 10.361]], "La": [[0.707, 7.095, 5.889], [8.06, 6.641, 2.548], [3.105, 8.49, 2.604], [4.399, 4.387, 8.2], [8.007, 3.147, 8.413], [4.416, 1.112, 3.098], [9.919, 0.848, 0.135], [8.161, 6.808, 7.445], [9.67, 3.676, 4.807], [2.281, 2.783, 5.644], [2.185, 1.364, 9.418], [5.306, 0.704, 6.839]], "O": [[0.166, 11.097, 9.111], [10.097, 7.276, 4.164], [3.136, 7.986, 6.437], [5.857, 9.032, 6.45], [7.121, 8.008, 0.619], [4.575, 2.414, 5.013], [7.839, 4.796, 6.171], [7.576, 2.31, 4.651], [6.74, 0.022, 4.945], [0.965, 5.774, 1.076], [8.435, 1.689, 1.998], [3.544, 6.439, 1.538], [4.859, 7.703, 3.904], [2.292, 10.36, 10.678], [10.453, 9.723, 0.063], [5.345, 6.303, 6.791], [2.946, 0.615, 7.119], [7.716, 4.489, 3.384], [0.647, 2.211, 11.06], [4.902, 9.965, 2.662], [1.5, 9.467, 4.409], [3.956, 4.276, 0.028], [1.216, 5.29, 9.657], [10.716, 7.508, 9.865], [4.432, 2.142, 9.22], [2.295, 6.675, 4.012], [2.799, 3.869, 2.724], [9.901, 4.134, 9.605], [6.569, 4.969, 9.016], [7.73, 8.195, 4.552], [3.135, 4.874, 6.226], [5.094, 5.049, 4.069], [6.341, 5.424, 1.123], [0.561, 0.095, 6.079], [9.127, 4.674, 1.056], [5.579, 3.006, 2.016], [8.445, 6.497, 9.952], [10.032, 1.353, 4.423], [3.235, 1.733, 0.957], [0.854, 9.114, 7.708], [9.669, 10.005, 3.931], [3.784, 9.416, 8.807], [8.855, 9.267, 8.656], [4.544, 8.955, 0.305], [1.785, 3.158, 7.914], [0.65, 4.796, 4.921], [6.038, 3.036, 7.06], [7.891, 10.374, 10.696], [9.673, 7.243, 1.111], [6.371, 10.809, 8.591], [10.467, 5.938, 7.275], [6.524, 7.862, 8.954], [4.06, 10.399, 5.087], [9.721, 8.813, 6.24], [7.043, 2.818, 10.789], [2.3, 7.962, 10.528], [4.309, 6.477, 9.558], [8.816, 0.625, 8.405], [5.589, 0.592, 0.676], [10.058, 3.072, 7.068], [0.171, 3.498, 2.672], [2.025, 1.261, 3.701], [7.404, 10.144, 2.619], [0.237, 0.52, 1.991]], "Si": [[3.401, 9.214, 10.357], [7.851, 10.55, 9.03], [9.307, 8.599, 4.675]]}}, "structure_relaxed_by_dft": {"cubic_cell_side_angstrom": 11.091, "positions_angstrom": {"Hf": [[0.688, 9.152, 9.784], [6.219, 9.886, 1.027], [4.593, 4.811, 2.076], [4.887, 8.01, 7.826], [1.412, 2.197, 1.769], [5.96, 9.358, 4.448], [10.351, 5.694, 10.901], [2.425, 9.997, 6.206], [0.093, 4.27, 8.138], [5.059, 2.344, 11.053], [4.029, 6.395, 5.242], [7.642, 3.465, 1.548], [10.352, 10.502, 7.388], [0.353, 0.015, 3.924], [6.33, 3.752, 5.103], [2.664, 5.911, 10.815], [8.925, 8.367, 10.72], [8.249, 0.587, 3.729], [1.288, 5.119, 2.999], [6.353, 6.387, 10.349]], "La": [[0.701, 7.085, 5.904], [8.051, 6.62, 2.531], [3.069, 8.474, 2.613], [4.378, 4.38, 8.182], [7.974, 3.143, 8.392], [4.381, 1.129, 3.058], [9.885, 0.876, 0.088], [8.078, 6.789, 7.392], [9.642, 3.667, 4.819], [2.26, 2.77, 5.637], [2.201, 1.366, 9.401], [5.316, 0.707, 6.838]], "O": [[0.173, 0.006, 9.067], [10.115, 7.232, 4.138], [3.127, 7.961, 6.439], [5.883, 8.924, 6.441], [7.103, 7.989, 0.646], [4.559, 2.415, 4.971], [7.821, 4.746, 6.155], [7.471, 2.273, 4.55], [6.922, 11.004, 5.12], [0.962, 5.761, 1.08], [8.443, 1.67, 1.975], [3.51, 6.422, 1.541], [4.872, 7.693, 3.892], [2.272, 10.338, 10.69], [10.433, 9.719, 0.049], [5.347, 6.279, 6.79], [2.931, 0.631, 7.107], [7.698, 4.477, 3.391], [0.649, 2.246, 11.014], [4.847, 9.953, 2.66], [1.523, 9.447, 4.388], [3.964, 4.282, 11.084], [1.18, 5.289, 9.643], [10.69, 7.499, 9.828], [4.451, 2.134, 9.183], [2.298, 6.651, 4.026], [2.781, 3.856, 2.701], [9.849, 4.117, 9.585], [6.57, 4.979, 8.986], [7.732, 8.132, 4.529], [3.16, 4.853, 6.186], [5.08, 5.056, 4.032], [6.332, 5.406, 1.124], [0.573, 0.104, 6.043], [9.107, 4.688, 1.076], [5.574, 3.002, 1.993], [8.427, 6.485, 9.957], [9.997, 1.332, 4.446], [3.223, 1.762, 0.925], [0.848, 9.116, 7.654], [9.668, 9.941, 3.847], [3.726, 9.409, 8.766], [8.846, 9.258, 8.622], [4.545, 8.919, 0.275], [1.817, 3.184, 7.923], [0.662, 4.755, 4.938], [6.015, 3.025, 7.026], [7.854, 10.338, 10.685], [9.683, 7.256, 1.114], [6.315, 10.741, 8.598], [10.403, 5.895, 7.251], [6.512, 7.869, 8.964], [4.117, 10.378, 5.123], [9.719, 8.807, 6.199], [7.058, 2.811, 10.762], [2.281, 7.938, 10.494], [4.296, 6.483, 9.523], [8.761, 0.64, 8.418], [5.568, 0.582, 0.667], [10.059, 3.009, 7.067], [0.147, 3.499, 2.68], [2.019, 1.256, 3.673], [7.309, 10.129, 2.681], [0.216, 0.54, 1.972]], "Si": [[3.377, 9.199, 10.329], [7.809, 10.512, 9.019], [9.306, 8.559, 4.639]]}}, "run_times": ["melt and quench on the learned potential PET-MAD-S 1.6 (with VASP's single points, to correct its pressure), 6 runs (96 to 101 atoms): 4,834 to 18,541 s each on 4 vCPUs (AMD EPYC, Intel Xeon).", "r²SCAN+rVV10 relaxation in VASP, 6 runs (96 to 101 atoms): 609 to 2,351 s each on 16 vCPUs (AMD EPYC, Intel Xeon).", "r²SCAN response to a field in VASP, 4 runs (96 to 101 atoms): 1,918 to 3,407 s each on 16 vCPUs (AMD EPYC, Intel Xeon).", "r²SCAN+rVV10 force constants in VASP, 4 runs (96 to 101 atoms): 778 to 1,382 s each on 16 vCPUs (AMD EPYC, Intel Xeon).", "r²SCAN+rVV10 elastic constants in VASP, 5 runs (96 to 101 atoms): 1,812 to 3,546 s each on 16 vCPUs (AMD EPYC, Intel Xeon).", "HSE06 levels in VASP, 4 runs (96 to 101 atoms): 384 to 562 s each on 16 vCPUs (AMD EPYC, Intel Xeon).", "r²SCAN optical spectrum in VASP, 4 runs (96 to 101 atoms): 865 to 1,741 s each on 16 vCPUs (AMD EPYC).", "r²SCAN+rVV10 elastic constants in VASP, with no result: 2,465 s on 16 vCPUs (AMD EPYC)."]}